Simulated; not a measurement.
{"fragment": "AlH2(N(CH3)2)", "formula": "AlC2H8N", "face": "Al₃Ti(110)", "about": "Part of a network of reactions for the thermal atomic layer deposition of Al3Ti on itself. The slab was cut from the crystal at rev-vdW-DF2's lattice (a = 3.833, c = 8.610 Å), and is 8.1 Å thick, with its lowest 57% of atoms held and Al outermost. In rev-vdW-DF2 it had the lowest surface energy of 23 endings of 9 low-index faces that aren't polar, each in its smallest cell, at chemical potentials midway between those of the film's equilibria with its two neighbouring solids. In rev-vdW-DF2's tests of this slab with Cl, CO and an adatom, a finer k-mesh than the energies' moved an energy of adsorption by up to 0.03 eV (1.9%), a wider cell (where the site was the same) by 0.007 eV (0.5%), and more held layers by 0.07 eV (4.5%), where the percentages are of those energies' mean size.", "method": "Plane-wave PAW DFT. rev-vdW-DF2 made the structures and vibrations, from starts that learned potentials proposed, and r²SCAN+rVV10, optB88-vdW and RPBE are single points on those structures. optB88-vdW is close kin to rev-vdW-DF2, so their agreement shows little, and RPBE has no dispersion, so it binds large fragments too weakly. A star marks what is adsorbed. Each fragment is alone in its cell on a clean face, where a film that grows is crowded and rough. Energies are electronic, with no zero-point energy unless they say so. The slab is Al66Ti18, with its lowest 48 atoms held, in a cell of 1.40 nm² by 25 Å, with a dipole correction. Its k-mesh is 2×2 shifted for structures and 3×3 shifted for energies, which are extrapolated from a Gaussian smearing of 0.2 eV. Each energy had a search for lower electronic states. rev-vdW-DF2's also tested for a magnet, and the other methods have spin only where it found one. Free molecules and solids were relaxed in rev-vdW-DF2 too, in cells and meshes of their own, and each method has one cutoff for them and the slab. Atoms count as bonded within 1.22 times the sum of their covalent radii plus 0.1 Å, and hollows of different stacking aren't told apart. Wavenumbers are with the slab held still, so by the reduced mass the stretch of a bond to one of its atoms is too low, by up to about half where that atom is much the lighter.", "search": "The learned potential PET-MAD relaxed 112 starts, which were made by docking it at random sites. It then tried 64 changes to the lowest. Another learned potential relaxed 144 more starts. DFT relaxed 4 of the proposed structures.", "known_errors": ["Against 9 binding energies of H, O and small molecules on Ru, Rh and Ir, derived from measurements, the mean absolute error was 0.33 eV (29% of the mean size) in rev-vdW-DF2, 0.49 (43%) in r²SCAN+rVV10, 0.33 (29%) in optB88-vdW and 0.29 (25%) in RPBE. In rev-vdW-DF2, all of them were too strong. RPBE's error is mostly that of NH₃ and two alkanes, which it binds too weakly or not at all. In rev-vdW-DF2, 7 differences between them of over 0.2 eV (0.61 on average) were 25% off, and 100% had the right sign. So rev-vdW-DF2 missed our pass mark (0.2 eV and 25%, with differences under 50% off and 85% right in sign). Trends between faces are barely tested. No measured case had a halogen, a precursor or a large ligand, or was on Mo or a compound.", "In all 26 whole reactions that were checked against tabulated enthalpies (of metal halides, carbonyls and RuO₄), all four methods put the way from the gaseous precursor to the film too far uphill, by a mean 1.6 to 1.9 eV a molecule (47% to 57% of the mean size). Their spread doesn't show this error, and how it's shared among the steps is unknown.", "A random 75 early fragments were searched again, about three times as hard and from another seed. In rev-vdW-DF2 that found a state over 0.1 eV lower (3% of a mean formation energy) in 6 of them, by at most 0.8 eV. The larger ones among them had had about 50 to 65 starts on PET-MAD, where later ones have 112."], "first_starts_that_became_something_else_on_PET-MAD": {"AlH(N(CH3)2)* + H*": 24, "Al(N(CH3)2)* + 2 H*": 1}, "adsorption_energy_eV": {"reaction": "AlH2(N(CH3)2)(g) → AlH2(N(CH3)2)*", "rev-vdW-DF2": -2.26, "r²SCAN+rVV10": -2.51, "optB88-vdW": -2.23, "RPBE": -1.41, "range": "1.10 eV, 52% of their mean size (0.28 eV without RPBE)", "signs": "agree"}, "formation_energy_eV": {"reaction": "Al(solid) + 2 CH4(g) + NH3(g) → AlH2(N(CH3)2)* + 1.5 H2(g)", "rev-vdW-DF2": 0.11, "r²SCAN+rVV10": 0.24, "optB88-vdW": -0.07, "RPBE": 1.36, "range": "1.43 eV, 321% of their mean size (0.31 eV without RPBE)", "signs": "differ"}, "desorption": {"about": "Whole, by detailed balance with an ideal gas, assuming that every collision sticks with no barrier, on 15 sites a nm². It may react sooner. The adsorbate's atoms vibrate harmonically on a rigid slab, with imaginary modes and those under 50 cm⁻¹ raised to that, which understates the entropy of what is loosely bound.", "°C": [200, 300, 400], "rev-vdW-DF2_zero_point_change_on_adsorbing_eV": 0.03, "free_energy_of_adsorption_at_10_Pa_eV": {"rev-vdW-DF2": [-0.88, -0.6, -0.33], "r²SCAN+rVV10": [-1.13, -0.85, -0.58], "optB88-vdW": [-0.85, -0.57, -0.29], "RPBE": [-0.03, 0.25, 0.52]}, "log10_rate_constant_per_s": {"rev-vdW-DF2": [-5.4, -1.4, 1.5], "r²SCAN+rVV10": [-8.1, -3.6, -0.4], "optB88-vdW": [-5.0, -1.1, 1.7], "RPBE": [3.6, 6.1, 7.8], "range": [11.7, 9.7, 8.2], "range_without_RPBE": [3.1, 2.5, 2.1]}}, "in_rev-vdW-DF2": {"bonded": "Al to 4 Al and 1 Ti; N to 1 Al; H to 1 Al", "bonds_to_the_slab_Å": {"Al1–Al(s)": [2.7, 2.85, 2.96, 3.1], "Al1–Ti(s)": [2.8], "N6–Al(s)": [2.01], "H11–Al(s)": [1.75]}, "own_bonds_Å": {"Al1–N6": 2.0, "C2–N6": 1.48, "N6–C7": 1.48, "Al1–H11": 1.83, "Al1–H12": 1.61}, "bader_charge_e": -0.97, "bader_charges_e": {"Al1": 1.5, "C2": 0.29, "N6": -1.5, "C7": 0.29}, "work_function_eV": {"clean": 4.3, "with_it": 4.12}, "d_band_centre_of_the_bonded_atoms_when_clean_eV": 1.23, "largest_move_of_a_slab_atom_Å": 0.2, "wavenumbers_cm-1": "78 101 133 188 195 210 240 264 274 312 420 445 486 560 610 882 1022 1043 1073 1093 1137 1202 1286 1384 1411 1415 1434 1435 1450 1774 2883 2896 2942 2955 2968 2995", "poses_and_their_eV_above_it_on_the_structures_mesh": [["Al to 4 Al and 1 Ti; N to 1 Al; H to 1 Al", 0.0], ["Al to 3 Al and 1 Ti; N to 1 Al; H to 1 Al", 0.06]], "structure_Å": "Al1 0.00 0.00 1.47; C2 2.39 -1.15 2.73; H3 2.95 -0.44 2.11; H4 2.18 -0.67 3.71; H5 3.02 -2.04 2.92; N6 1.13 -1.53 2.07; C7 0.38 -2.46 2.95; H8 0.18 -1.99 3.93; H9 0.95 -3.39 3.11; H10 -0.59 -2.73 2.49; H11 1.16 1.38 1.78; H12 -1.08 0.29 2.63; Ti(s) -0.17 -0.11 -1.32; Al(s) -1.52 -2.22 -0.08; Al(s) 1.25 2.00 0.15; Al(s) 1.27 -2.21 0.18; Al(s) -1.53 2.03 -0.06"}, "doubts": ["Some of these results are doubtful; see the notes after them."], "notes_on_the_results": {"doubts": ["In DFT 1 of its 4 starts didn't stay whole, and the lowest of those became AlH(N(CH3)2)* + H*, so this minimum may be a high and short-lived one, whose energy is no guide to how strongly the face binds it."]}, "run_times": ["a search for a fragment's poses with the learned potential PET-MAD (96 atoms): 666 s on 16 vCPUs (Intel Xeon).", "relaxations with a learned potential, and not DFT (96 atoms): 23 s on one shared H100.", "rev-vdW-DF2 relaxation of a slab, 5 runs (84 to 96 atoms): 22 to 182 s each on 16 vCPUs (AMD EPYC, Intel Xeon).", "rev-vdW-DF2 single point on a slab, with a search for lower electronic states, 4 runs (84 to 96 atoms): 16 to 228 s each on 16 vCPUs (AMD EPYC).", "r²SCAN+rVV10 single point on a slab, with a search for lower electronic states, 2 runs (84 to 96 atoms): 87 to 126 s each on 16 vCPUs (AMD EPYC).", "optB88-vdW single point on a slab, with a search for lower electronic states, 2 runs (84 to 96 atoms): 23 to 35 s each on 16 vCPUs (AMD EPYC).", "RPBE single point on a slab, with a search for lower electronic states, 2 runs (84 to 96 atoms): 21 to 35 s each on 16 vCPUs (AMD EPYC).", "rev-vdW-DF2 force constants of an adsorbate by finite differences in the DFT code, 2 runs (96 atoms): 1,142 to 1,798 s each on 16 vCPUs (Intel Xeon)."]}